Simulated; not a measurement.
{"formula": "Hf3Co2Pd2As4", "space_group": "Pm", "property": "electric field gradients and quadrupole couplings", "method": {"name": "r²SCAN", "program": "dft", "known_error": "In our tests on 74 crystals, none a known magnet or with a U, 83 quadrupole couplings lay typically 10% from the measured ones, but small ones can be far off, and in four salts with nearly degenerate d orbitals Fe's Mössbauer splittings were mostly 1.6 to 3 times too large."}, "notes": ["The gradients are for atoms at rest. Vzz is the tensor's principal value of largest size. A coupling is the size of eQVzz/h, for the isotope's tabulated quadrupole moment Q (Stone, IAEA, INDC(NDS)-0833, 2021). A site's number counts its element's sites in the structure's order.", "Spin–orbit coupling is left out, which can move the gradients at and beside Hf. In our tests it moved some heavy elements' by next to nothing, and Bi's in Bi₂Se₃ by over half.", "The gradients are those of the magnetic state, whose order, uneven filling of the orbitals or slight distortion can give a site a gradient or an asymmetry that the structure's symmetry forbids. Where it makes a site's atoms differ, the largest is given. An NQR line leaves out the hyperfine field of that order, which would split it.", "The remaining notes are on the crystal's structure and ground state.", "r²SCAN puts the magnetic metals Cr, Fe and Co too low in energy beside many of their compounds, so one that has been made can seem unstable, most of all where that element is among its competing phases.", "r²SCAN can give a metal moments that are too large, or that the real one lacks, and can choose the wrong order."], "caution": "Some of these results are doubtful; see the notes after them.", "structure": {"cell": {"a": 6.49, "b": 3.879, "c": 7.324, "beta": 92.03}, "sites": [["Hf", "1a", 0, 0, 0], ["Hf", "1a", 0.4872, 0, 0.8623], ["Hf", "1b", 0.5469, 0.5, 0.475], ["Co", "1a", 0.395, 0, 0.224], ["Co", "1b", 0.6498, 0.5, 0.1147], ["Pd", "1a", 0.8748, 0, 0.6077], ["Pd", "1b", 0.1803, 0.5, 0.7373], ["As", "1a", 0.263, 0, 0.5226], ["As", "1a", 0.7596, 0, 0.2812], ["As", "1b", 0.279, 0.5, 0.0875], ["As", "1b", 0.7711, 0.5, 0.8124]], "relaxed_in": "r²SCAN", "starting_structure": "a calculated one from the Open Quantum Materials Database"}, "values": {"sites": {"Hf1": {"Vzz_1e21_V_per_m2": -6.98, "asymmetry": 0.8, "isotope": "177Hf", "quadrupole_coupling_size_MHz": 569, "highest_NQR_line_MHz": 114}, "Hf2": {"Vzz_1e21_V_per_m2": -11.1, "asymmetry": 0.3, "isotope": "177Hf", "quadrupole_coupling_size_MHz": 901, "highest_NQR_line_MHz": 191}, "Hf3": {"Vzz_1e21_V_per_m2": 14.6, "asymmetry": 0.79, "isotope": "177Hf", "quadrupole_coupling_size_MHz": 1186, "highest_NQR_line_MHz": 237}, "Co1": {"Vzz_1e21_V_per_m2": -3.11, "asymmetry": 0.71, "isotope": "59Co", "quadrupole_coupling_size_MHz": 31.6, "highest_NQR_line_MHz": 6.41}, "Co2": {"Vzz_1e21_V_per_m2": 4.01, "asymmetry": 0.82, "isotope": "59Co", "quadrupole_coupling_size_MHz": 40.7, "highest_NQR_line_MHz": 8.1}, "Pd1": {"Vzz_1e21_V_per_m2": null}, "Pd2": {"Vzz_1e21_V_per_m2": null}, "As1": {"Vzz_1e21_V_per_m2": 2.03, "asymmetry": 0.64, "Vzz_axis": "at 20° to its shortest bond (to Co)", "isotope": "75As", "quadrupole_coupling_size_MHz": 15.3, "highest_NQR_line_MHz": 8.13}, "As2": {"Vzz_1e21_V_per_m2": -7.66, "asymmetry": 0.92, "Vzz_axis": "towards a neighbouring Hf", "isotope": "75As", "quadrupole_coupling_size_MHz": 57.6, "highest_NQR_line_MHz": 32.6}, "As3": {"Vzz_1e21_V_per_m2": 11.4, "asymmetry": 0.32, "Vzz_axis": "along c", "isotope": "75As", "quadrupole_coupling_size_MHz": 85.9, "highest_NQR_line_MHz": 43.7}, "As4": {"Vzz_1e21_V_per_m2": 5.4, "asymmetry": 0.49, "Vzz_axis": "at 15° to its shortest bond (to Co)", "isotope": "75As", "quadrupole_coupling_size_MHz": 40.6, "highest_NQR_line_MHz": 21.1}}}, "ground_state": {"method": "r²SCAN", "program": "dft", "energy_above_hull_meV_per_atom": 35, "magnetic_order": "ferromagnetic", "kind_of_order_is_decided_in_this_method": false}, "notes_on_the_results": {"notes": ["In 10²¹ V/m², Vzz comes out as −3.12 (asymmetry 0.45) at Pd1 and +2.51 (asymmetry 0.45) at Pd2. That isn't given as a value, since it's what is left of large parts that cancel, on which our codes have disagreed.", "By Löwdin's projections, As2's p orbital along the axis of Vzz holds 1.32 electrons, and the two across it 1.25 each on average; As3's p orbital along the axis of Vzz holds 1.20 electrons, and the two across it 1.29 each on average; As4's p orbital along the axis of Vzz holds 1.27 electrons, and the two across it 1.30 each on average. These counts move charge from anions to cations, so they compare only between sites with like neighbours, and to about 0.03 electron. In our tests an imbalance of under 0.2 electron followed the gradient poorly.", "At Hf1, Hf2, Hf3, Co1 and Co2, a coarser mesh of k-points may change the gradient by up to a quarter, or by 0.04 × 10²¹ V/m² where it is small.", "Where the asymmetry is near 1, Vzz's sign and axis say little.", "The remaining notes are on the crystal's structure and ground state.", "The magnetic order is undecided, since the lowest states are too close to rank with confidence."]}, "run_times": {"this_property": ["r²SCAN single point with electric field gradients, 2 runs (11 atoms, spin-polarised): 2.5 min (480 k-points) and 4.5 min (960 k-points) on 16 vCPUs (AMD EPYC).", "r²SCAN single point (11 atoms, 512 k-points, spin-polarised): 2.7 min on 16 vCPUs (AMD EPYC).", "Together these used 2.6 vCPU-hours."]}}